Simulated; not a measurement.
{"material": "amorphous SiO₂/largely crystalline HfO₂ with an oxide layer of 75% Ta and 25% Ce", "family": "dipole layers between amorphous silica and largely crystalline hafnia", "design": {"dopant": "Ce", "codopant": "Ta", "share": 75}, "added_cations_1e14_per_cm2": {"Ce": 1.81, "Ta": 5.44}, "method": "Learned potentials made this structure. NEP89 quenched the two films, and PET-MAD relaxed them, and then, with every mass set to 25 u, melted the middle of the stack at 5000 K, held it at 3200 K for 4.5 ps, cooled it to 1400 K in 9 ps and then to 100 K, and relaxed it. r²SCAN at 500 eV (PAW, Γ point, dipole correction) then relaxed it for up to 12 steps, towards 0.12 eV/Å. Atoms tagged 0 stayed where the potentials put them, and those tagged 2 moved as one body. The undoped stacks' and crystalline oxides' values were calculated beforehand in the DFT code, with the same PAW files. A threshold shift is the vacuum step of a blank, which is the same stack with a layer of HfO₂, less this stack's.", "check_against_measurements": "This method missed its check: for six elements, differences between mean shifts were 0.32 V off, where 0.25 was allowed and predicting no change gives 0.44. That supports a large change's direction, and not its size. The other quantities are unchecked. No measured shift was compared for Ce.", "limits": "There is no silicon channel, gate metal or fixed charge, and the layer was put at the interface by hand. The potentials have no explicit long-range electrostatics. PET-MAD's energies favour large dipoles more than r²SCAN's do, so it probably exaggerates differences between layers. The slab's free faces can set its gap. The melt's height is fixed by an assumed volume for each oxide, which the added thickness mostly repeats.", "note": "This is one small glass. Its step scatters from glass to glass by 0.6 to 1.2 V, depending on the layer, so only the mean of many is a prediction. A state's shares are as the DFT code divides it among the atoms, and another division would give other shares.", "zero_of_the_shifts": "The blank only adds HfO₂ to HfO₂, which should shift nothing, yet its vacuum step lies 0.26 ± 0.05 V from that of the stack with no layer, for an unknown cause. So the zero of these shifts is unsure by about that much, and those from the blank were mostly more negative than the measured ones.", "threshold_shift_of_all_cells_V": {"mean": -0.377, "standard_error": 0.063, "cells": 125, "mean_from_the_stack_with_no_layer": -0.113}, "r2SCAN": {"vacuum_step_hafnia_less_silica_eV": -1.14, "slab_gap_eV": 1.346, "highest_filled_state_shares": {"O": 0.94, "Si": 0.0, "Hf": 0.05, "Ta": 0.0, "Ce": 0.01}, "lowest_empty_state_shares": {"O": 0.04, "Si": 0.0, "Hf": 0.0, "Ta": 0.0, "Ce": 0.95}, "threshold_shift_V": -0.155, "largest_force_left_eV_per_angstrom": 0.118, "dopants": {"Ce": {"effective_coordination_number": 5.5, "oxygen_bond_angstrom": 2.26, "share_of_its_oxygens_on_Si": 0.15, "share_of_its_oxygens_on_Hf": 0.38}, "Ta": {"effective_coordination_number": 4.8, "oxygen_bond_angstrom": 1.917, "share_of_its_oxygens_on_Si": 0.36, "share_of_its_oxygens_on_Hf": 0.32}}, "Si_O_Si_bridges": 42, "oxygens_on_one_Si": 12, "O_O_bonds": 0}, "structure_from_the_learned_potentials": {"cell_angstrom": [10.5, 10.5, 30.0], "elements": "O O Si O O O O Si O O O Si O O O Si O Si Si O O O O O O O Si O Si Si O O O Si O O Si O Si O Si O O O O Si O O Si O Si O O O O Si O O Si O O Si Si O O Si Si O Si Si O O O O Hf O O O O O O O O O Hf Hf O Hf Hf O O Hf O Hf O O O Hf O Hf Hf O O O O O O Hf Hf O O O Hf Hf O O Hf O Hf O O Hf O O O Hf O O O O Hf Hf O Hf O O O Hf O O O O Hf Hf Ta O O Ce O O Ta O Ce O O Ta O O Ta O O Ta O O Ta O O O O O O", "tags": "100010011000011001001011001001101010111110011001111100111000010011110011221211122212221211122112112121212221221112121211222212211112221121112121111111111111111111111111111", "positions_angstrom": [[6.308, 9.008, 10.027], [10.329, 9.98, 5.564], [3.38, 1.358, 6.267], [6.757, 5.049, 8.46], [0.954, 9.41, 9.891], [6.169, 8.656, 5.763], [4.841, 9.188, 7.946], [2.151, 8.856, 10.809], [4.251, 6.727, 12.334], [3.032, 5.545, 5.338], [8.821, 7.913, 5.639], [7.364, 7.682, 6.307], [7.902, 3.769, 6.492], [8.053, 7.063, 10.332], [2.977, 2.179, 10.307], [0.332, 0.782, 6.382], [10.494, 8.426, 7.672], [4.177, 2.078, 9.251], [10.331, 9.633, 8.761], [9.469, 2.91, 8.488], [6.494, 4.949, 10.972], [4.723, 3.605, 9.088], [5.899, 5.714, 14.416], [5.201, 0.868, 9.627], [10.488, 4.592, 6.783], [1.016, 7.548, 5.373], [10.142, 3.719, 9.772], [3.54, 8.05, 6.001], [9.413, 3.357, 6.927], [4.116, 8.509, 16.698], [8.983, 4.529, 10.489], [0.295, 0.471, 7.985], [0.57, 2.951, 10.874], [10.304, 8.426, 6.042], [7.306, 0.896, 12.678], [1.853, 0.997, 5.946], [0.382, 9.374, 13.273], [9.053, 6.597, 15.122], [2.152, 3.198, 11.228], [5.515, 8.332, 17.463], [8.799, 1.004, 13.358], [9.912, 2.078, 6.06], [6.963, 6.157, 6.003], [4.495, 6.053, 9.785], [0.765, 4.768, 9.226], [3.625, 4.202, 6.104], [1.872, 6.428, 7.504], [8.467, 5.884, 12.62], [7.67, 8.351, 9.423], [3.618, 9.418, 10.342], [5.609, 4.881, 9.597], [9.991, 0.133, 12.715], [3.558, 1.579, 7.874], [3.666, 2.724, 5.415], [2.268, 7.239, 10.673], [4.963, 9.746, 9.481], [1.712, 9.212, 12.33], [4.324, 0.111, 5.8], [2.386, 6.914, 6.02], [5.187, 4.408, 6.472], [7.48, 7.823, 7.906], [8.669, 7.137, 13.655], [4.714, 9.126, 6.344], [2.556, 3.998, 7.328], [9.896, 8.078, 13.143], [7.991, 5.628, 11.105], [3.426, 6.181, 11.018], [4.226, 7.651, 15.302], [6.7, 4.818, 6.849], [1.29, 4.928, 7.74], [0.743, 4.375, 14.482], [8.846, 9.496, 9.408], [6.386, 5.729, 24.597], [1.136, 8.483, 22.837], [2.764, 3.236, 18.971], [1.128, 5.755, 22.645], [1.19, 9.923, 18.88], [3.068, 1.749, 20.273], [6.43, 4.547, 21.046], [4.64, 8.485, 22.825], [4.638, 0.509, 22.64], [6.386, 0.479, 24.593], [3.703, 10.094, 16.394], [2.884, 5.73, 24.591], [9.889, 9.603, 23.134], [8.134, 1.766, 24.23], [6.926, 6.086, 17.079], [8.135, 7.014, 24.227], [1.06, 0.786, 20.469], [1.758, 1.926, 15.346], [9.765, 9.95, 17.183], [4.636, 1.767, 24.224], [4.635, 3.233, 22.835], [4.784, 0.593, 20.521], [7.919, 10.01, 18.792], [9.886, 8.167, 24.662], [6.421, 10.41, 16.154], [8.062, 0.912, 20.476], [6.384, 8.17, 24.649], [4.672, 5.397, 20.433], [4.636, 7.02, 24.219], [8.28, 0.389, 14.801], [6.384, 2.92, 24.658], [9.87, 2.077, 20.732], [1.132, 3.23, 22.834], [9.883, 5.726, 24.597], [8.142, 8.48, 22.837], [9.781, 8.808, 18.991], [9.881, 4.349, 23.127], [9.882, 2.918, 24.655], [8.306, 7.711, 19.919], [9.869, 4.819, 20.913], [7.932, 5.829, 20.484], [2.882, 4.351, 23.127], [9.881, 9.975, 20.817], [2.889, 8.169, 24.648], [2.622, 8.494, 19.529], [9.889, 0.477, 24.606], [9.894, 3.403, 19.109], [6.542, 9.802, 20.996], [2.883, 2.919, 24.654], [2.889, 9.602, 23.123], [8.141, 0.504, 22.649], [4.637, 5.754, 22.642], [0.985, 2.043, 18.708], [1.134, 1.766, 24.226], [2.89, 0.478, 24.591], [5.362, 0.672, 18.529], [3.714, 4.276, 15.274], [6.347, 1.813, 20.72], [8.2, 0.722, 17.012], [6.386, 4.351, 23.129], [8.132, 3.226, 22.834], [1.133, 7.016, 24.226], [9.761, 1.87, 16.26], [10.112, 4.389, 16.965], [8.133, 5.754, 22.645], [1.275, 5.776, 20.57], [2.872, 4.353, 20.981], [2.6, 9.882, 21.064], [1.131, 0.508, 22.645], [6.041, 6.769, 19.965], [6.392, 9.602, 23.123], [6.384, 8.607, 19.237], [8.794, 5.864, 16.888], [0.716, 7.548, 19.882], [9.638, 7.29, 17.661], [1.222, 0.212, 16.592], [2.847, 8.036, 17.582], [3.113, 6.779, 20.419], [2.329, 3.394, 14.47], [5.009, 1.49, 14.669], [5.71, 4.559, 16.293], [8.469, 4.916, 18.793], [1.207, 4.566, 19.0], [4.904, 1.193, 16.82], [2.724, 4.729, 11.223], [3.436, 2.251, 17.331], [9.674, 3.434, 15.249], [7.225, 7.908, 13.655], [6.325, 2.51, 16.756], [6.254, 0.226, 14.195], [0.875, 9.659, 14.789], [2.494, 2.729, 12.732], [5.323, 7.341, 13.79], [4.506, 9.162, 19.734], [5.217, 9.362, 13.525], [4.374, 4.485, 18.677], [8.465, 1.989, 18.621], [8.033, 4.21, 15.521], [9.307, 2.521, 13.578]]}, "structure_after_r2SCAN": {"cell_angstrom": [10.5, 10.5, 30.0], "elements": "O O Si O O O O Si O O O Si O O O Si O Si Si O O O O O O O Si O Si Si O O O Si O O Si O Si O Si O O O O Si O O Si O Si O O O O Si O O Si O O Si Si O O Si Si O Si Si O O O O Hf O O O O O O O O O Hf Hf O Hf Hf O O Hf O Hf O O O Hf O Hf Hf O O O O O O Hf Hf O O O Hf Hf O O Hf O Hf O O Hf O O O Hf O O O O Hf Hf O Hf O O O Hf O O O O Hf Hf Ta O O Ce O O Ta O Ce O O Ta O O Ta O O Ta O O Ta O O O O O O", "tags": "100010011000011001001011001001101010111110011001111100111000010011110011221211122212221211122112112121212221221112121211222212211112221121112121111111111111111111111111111", "positions_angstrom": [[6.291, 8.984, 10.026], [10.329, 9.98, 5.564], [3.38, 1.358, 6.267], [6.757, 5.049, 8.46], [0.958, 9.405, 9.884], [6.169, 8.656, 5.763], [4.841, 9.188, 7.946], [2.113, 8.802, 10.822], [4.178, 6.593, 12.314], [3.032, 5.545, 5.338], [8.821, 7.913, 5.639], [7.364, 7.682, 6.307], [7.902, 3.769, 6.492], [8.04, 7.06, 10.351], [2.993, 2.147, 10.336], [0.332, 0.782, 6.382], [10.494, 8.426, 7.672], [4.177, 2.071, 9.256], [10.331, 9.633, 8.761], [9.469, 2.91, 8.488], [6.471, 4.937, 10.96], [4.723, 3.605, 9.088], [5.729, 5.371, 14.316], [5.182, 0.842, 9.632], [10.488, 4.592, 6.783], [1.016, 7.548, 5.373], [10.137, 3.716, 9.762], [3.54, 8.05, 6.001], [9.413, 3.357, 6.927], [3.923, 8.131, 16.725], [8.976, 4.533, 10.46], [0.295, 0.471, 7.985], [0.545, 2.904, 10.841], [10.304, 8.426, 6.042], [7.061, 0.663, 12.695], [1.853, 0.997, 5.946], [0.253, 9.201, 13.306], [8.851, 6.237, 15.19], [2.117, 3.138, 11.236], [5.35, 8.005, 17.459], [8.558, 0.689, 13.367], [9.912, 2.078, 6.06], [6.963, 6.157, 6.003], [4.456, 6.03, 9.754], [0.764, 4.764, 9.224], [3.625, 4.202, 6.104], [1.872, 6.428, 7.504], [8.401, 5.773, 12.621], [7.663, 8.343, 9.427], [3.592, 9.38, 10.375], [5.598, 4.881, 9.585], [9.73, -0.178, 12.678], [3.558, 1.579, 7.874], [3.666, 2.724, 5.415], [2.231, 7.19, 10.64], [4.936, 9.719, 9.495], [1.574, 9.071, 12.342], [4.324, 0.111, 5.8], [2.386, 6.914, 6.02], [5.187, 4.408, 6.472], [7.48, 7.823, 7.906], [8.572, 6.915, 13.763], [4.714, 9.126, 6.344], [2.556, 3.998, 7.328], [9.844, 7.846, 13.363], [7.968, 5.606, 11.089], [3.373, 6.114, 10.978], [4.099, 7.314, 15.307], [6.7, 4.818, 6.849], [1.29, 4.928, 7.74], [0.426, 4.27, 14.422], [8.842, 9.487, 9.404], [6.105, 5.266, 24.615], [0.855, 8.02, 22.854], [2.482, 2.779, 18.983], [0.847, 5.292, 22.663], [0.97, 9.478, 18.872], [2.77, 1.281, 20.275], [6.153, 4.093, 21.066], [4.359, 8.022, 22.843], [4.358, 0.047, 22.658], [6.105, 0.016, 24.61], [3.436, 9.694, 16.443], [2.603, 5.268, 24.609], [9.608, 9.14, 23.152], [7.853, 1.303, 24.247], [6.716, 5.69, 17.078], [7.854, 6.552, 24.245], [0.799, 0.304, 20.501], [1.145, 1.97, 15.35], [9.558, 9.539, 17.198], [4.355, 1.305, 24.241], [4.354, 2.771, 22.852], [4.511, 0.145, 20.542], [7.66, 9.539, 18.795], [9.605, 7.705, 24.679], [6.136, 10.128, 16.152], [7.786, 0.435, 20.506], [6.103, 7.707, 24.666], [4.396, 4.924, 20.453], [4.355, 6.557, 24.236], [8.026, 0.041, 14.796], [6.103, 2.457, 24.676], [9.603, 1.613, 20.765], [0.851, 2.768, 22.852], [9.602, 5.263, 24.615], [7.861, 8.017, 22.854], [9.546, 8.351, 19.002], [9.6, 3.887, 23.145], [9.602, 2.455, 24.672], [8.061, 7.243, 19.949], [9.584, 4.356, 20.928], [7.658, 5.361, 20.496], [2.601, 3.888, 23.145], [9.619, 9.506, 20.826], [2.608, 7.706, 24.666], [2.386, 8.03, 19.519], [9.608, 0.014, 24.624], [9.598, 2.94, 19.164], [6.274, 9.336, 21.002], [2.602, 2.456, 24.672], [2.608, 9.139, 23.141], [7.86, 0.041, 22.667], [4.356, 5.292, 22.659], [0.667, 1.561, 18.708], [0.853, 1.303, 24.244], [2.609, 0.015, 24.608], [5.038, 0.366, 18.548], [3.362, 4.101, 15.444], [6.086, 1.341, 20.772], [7.967, 0.251, 17.046], [6.105, 3.888, 23.146], [7.851, 2.764, 22.852], [0.852, 6.554, 24.243], [9.465, 1.456, 16.36], [9.948, 3.988, 16.994], [7.852, 5.291, 22.663], [1.006, 5.326, 20.596], [2.59, 3.893, 21.002], [2.332, 9.404, 21.079], [0.85, 0.045, 22.663], [5.772, 6.276, 19.922], [6.111, 9.14, 23.141], [6.145, 8.127, 19.273], [8.59, 5.42, 16.908], [0.476, 7.102, 19.896], [9.432, 6.832, 17.707], [0.963, 0.072, 16.697], [2.727, 7.516, 17.613], [2.85, 6.319, 20.433], [2.01, 3.323, 14.486], [4.716, 1.208, 14.691], [5.51, 4.231, 16.169], [8.204, 4.451, 18.791], [0.925, 4.08, 19.051], [4.591, 0.837, 16.836], [2.682, 4.664, 11.206], [2.956, 1.727, 17.271], [9.568, 3.027, 15.294], [7.114, 7.674, 13.798], [5.912, 2.246, 16.813], [5.996, -0.022, 14.192], [0.737, 9.647, 14.791], [2.362, 2.675, 12.765], [5.229, 7.081, 13.816], [4.258, 8.744, 19.716], [5.022, 9.087, 13.505], [4.074, 3.98, 18.72], [8.165, 1.521, 18.656], [7.878, 3.778, 15.567], [9.12, 2.178, 13.618]]}, "run_times": ["melt and quench of 2 cells with the learned potential PET-MAD, 64 runs (171 atoms): 2,213 to 5,624 s each on 4 vCPUs (AMD EPYC, Intel Xeon).", "r²SCAN relaxation, 128 runs (171 atoms): 453 to 12,162 s each on 16 vCPUs (AMD EPYC, Intel Xeon).", "HSE06 single point, 4 runs (171 atoms): 829 to 1,451 s each on 16 vCPUs (Intel Xeon)."]}